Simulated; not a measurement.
{"material": "amorphous Ge₄₀Ga₁₁Se₄₉", "nominal_atomic_percent": {"Ga": 11.0, "Ge": 40.0, "Se": 49.0}, "how_its_cells_were_made": "A learned potential (a NEP) cooled 6 melts of about 100 atoms (starting temperature 1200 K) at 0.7 K/ps, under 0.3 GPa, and another, PET-MAD, annealed them. VASP, in r²SCAN+rVV10 without spin, then relaxed each glass's atoms and volume at 0 K. The melts were cooled under a load, which was chosen to bring six trial glasses near their measured densities. So fast a quench leaves more disorder than a real glass has, and the composition may really crystallise or unmix.", "cell": "Number 1 of 6. One cell's values scatter about the glass's.", "atoms_in_the_cell": {"Ga": 10, "Ge": 39, "Se": 48}, "structure": {"method": "A learned potential's quench, last relaxed in r²SCAN+rVV10 by our DFT code.", "cubic_cell_side_angstrom": 13.616, "positions_angstrom": {"Ga": [[1.67, 12.28, 5.59], [3.06, 9.01, 5.14], [8.09, 4.37, 7.58], [0.03, 11.03, 9.87], [11.6, 9.22, 1.02], [0.66, 2.77, 13.61], [9.18, 0.59, 6.85], [7.42, 5.81, 1.01], [12.17, 13.32, 5.4], [1.72, 4.99, 10.34]], "Ge": [[1.6, 9.29, 1.6], [2.16, 10.64, 8.66], [6.02, 7.71, 7.97], [3.15, 8.1, 11.96], [8.5, 10.94, 13.52], [7.45, 1.23, 12.43], [8.58, 1.21, 1.01], [1.03, 1.96, 6.5], [12.65, 7.52, 10.35], [10.41, 7.71, 2.62], [11.34, 5.37, 2.46], [12.85, 9.79, 4.13], [7.38, 2.12, 3.06], [5.25, 6.29, 6.13], [11.08, 2.05, 11.63], [13.19, 1.97, 10.21], [7.71, 10.77, 6.73], [3.84, 11.5, 13.36], [7.14, 9.03, 0.67], [4.51, 3.3, 7.5], [3.7, 5.0, 0.75], [10.43, 12.61, 10.33], [5.65, 13.16, 12.47], [2.45, 4.44, 4.63], [4.46, 3.08, 12.91], [3.68, 7.88, 0.91], [0.67, 8.43, 12.0], [9.4, 7.26, 8.78], [5.07, 12.94, 5.03], [11.88, 2.62, 4.3], [10.35, 2.75, 0.27], [9.08, 1.1, 10.51], [3.96, 1.23, 1.11], [6.2, 9.6, 9.8], [11.63, 4.5, 9.29], [8.43, 0.29, 4.53], [9.97, 12.74, 0.99], [3.22, 1.79, 11.17], [9.8, 10.16, 10.08]], "Se": [[12.67, 11.09, 2.16], [3.29, 11.23, 4.15], [6.82, 7.24, 12.76], [7.25, 11.64, 4.5], [11.98, 9.4, 8.97], [6.57, 3.42, 11.89], [1.07, 0.92, 12.03], [0.24, 4.64, 12.18], [7.93, 8.42, 6.51], [10.3, 5.36, 7.26], [3.16, 5.38, 6.95], [2.66, 12.78, 7.7], [0.09, 4.13, 5.56], [3.41, 2.19, 5.51], [11.42, 1.55, 6.82], [7.95, 7.76, 2.6], [9.79, 5.14, 0.46], [0.06, 6.01, 8.74], [6.7, 4.43, 5.59], [3.75, 6.17, 10.67], [10.22, 9.44, 12.59], [10.52, 13.07, 3.72], [2.48, 13.0, 1.12], [9.71, 11.83, 7.43], [2.32, 3.02, 1.84], [5.73, 4.52, 2.11], [7.91, 1.95, 8.45], [4.72, 7.57, 4.21], [10.89, 8.66, 4.79], [7.22, 11.5, 11.5], [10.72, 6.27, 10.95], [13.53, 7.66, 0.52], [11.31, 13.34, 12.53], [5.07, 9.93, 1.52], [2.36, 8.66, 7.38], [1.11, 8.17, 3.8], [0.31, 10.77, 12.21], [0.65, 0.49, 4.38], [5.62, 0.29, 2.64], [9.95, 4.05, 4.02], [4.54, 0.03, 10.33], [12.59, 13.11, 9.2], [12.4, 2.26, 1.42], [7.26, 5.93, 9.28], [5.87, 11.33, 8.04], [13.19, 11.11, 6.13], [2.43, 2.92, 9.2], [3.8, 10.09, 10.51]]}}, "density": {"method": "The volume that VASP's r²SCAN+rVV10 gave after the learned potential's quench.", "known_error": "It was about 4% under the measured density in 32 chalcogenide glasses and films.", "g_per_cm3": 4.82}, "thermal_conductivity": {"method": "Calculated by the harmonic theory of Allen and Feldman, in r²SCAN+rVV10 without spin, by our plane-wave PAW DFT code. That relaxed the cell's atoms again at its volume, to 0.003 eV/Å, and found its force constants by perturbation theory, at 420 eV and Γ. They were interpolated to 4×4×4 wavevectors. The long-ranged forces of the Born charges are left out in this cell, where the filled and empty levels at that k-point, which may be a defect's, lie within 0.5 eV, and the levels there are smeared by 0.05 eV. A mode's diffusivity sums its couplings to the others by the heat flux, and we gave that sum's delta function a Gaussian's standard deviation of 0.46 meV, which is four spacings of the lower half of the modes. The modes have Bose–Einstein statistics, and the structure is frozen at every temperature. Anharmonicity, the long free paths of sound waves, any electrons' heat and a film's interfaces are left out.", "known_error": "It usually reads low, and it failed its check on changes. For about 35 chalcogenide glasses and films at room temperature, it gave a median of about 0.75 of the measured value, and 0.6 to 1.15 for eight in ten. Most bulk selenides read about 0.7, as did Ge₂Sb₂Te₅, the best-measured film, while one laboratory's films and two Te-rich glasses mostly read high. It followed the changes among bulk Ge–Ga–Se glasses, but among like tellurides it did worse than assuming none. Other temperatures are unchecked, and many such glasses soften or crystallise below 600 K.", "at_300_k_w_per_m_k": 0.215, "along_x_y_and_z_at_300_k_w_per_m_k": [0.241, 0.218, 0.185], "by_temperature_w_per_m_k": {"100 K": 0.188, "150 K": 0.203, "200 K": 0.21, "250 K": 0.213, "300 K": 0.215, "400 K": 0.217, "500 K": 0.218, "600 K": 0.218}}, "run_times": ["r²SCAN+rVV10 relaxation, perturbation theory and Allen–Feldman sums in our DFT code (97 atoms): 1,913 s on 16 vCPUs (AMD EPYC)."]}